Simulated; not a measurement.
{"formula": "PbPtBr6", "space_group": "C2/c", "property": "Bader charges", "method": {"name": "r²SCAN+rVV10, with Bader's analysis of the density", "program": "our DFT code", "known_error": "In our tests on over 100 crystals, our DFT code's and VASP's mean charges of an element differed by 0.01 e in the median, and by about 0.3 e at most, in perchlorates, where our DFT code's match a calculation with all the electrons."}, "notes": ["A Bader charge is not an oxidation state: in a salt it's usually smaller, and in an alloy it also counts how the atoms share the space.", "Our own script averages the atoms' charges, and gives any maximum of the density on a bond between two like atoms of a non-metal or metalloid to those atoms.", "The values leave out spin–orbit coupling.", "The remaining notes are on the crystal's structure and ground state.", "In our tests on compounds of Rh, Ir, Pd, Pt or Au with oxygen or a halogen, the gap in r²SCAN+rVV10 was typically 30 to 50% narrower than HSE06's, which may itself be too wide.", "With spin–orbit coupling a gap in r²SCAN+rVV10 is usually too narrow, so it needn't be nearer the real one than the gap without."], "caution": "The crystal's structure or ground state is in some doubt; see the notes after the results.", "structure": {"cell": {"a": 9.755, "b": 9.162, "c": 10.608, "beta": 88.06}, "sites": [["Pb", "4e", 0, 0.0713, 0.25], ["Pt", "4c", 0.25, 0.25, 0], ["Br", "8f", 0.0109, 0.3162, 0.0642], ["Br", "8f", 0.1988, 0.2798, 0.7738], ["Br", "8f", 0.1866, 0.0115, 0.4974]], "relaxed_in": "r²SCAN+rVV10", "starting_structure": "a calculated one from the Alexandria database"}, "values": {"mean_charges_e": {"Pb": 1.24, "Pt": 0.65, "Br": -0.31}, "mean_basin_volumes_Å3": {"Pb": 24.8, "Pt": 16.0, "Br": 32.6}}, "ground_state": {"method": "r²SCAN+rVV10", "program": "our DFT code", "energy_above_hull_meV_per_atom": 7, "magnetic_order": "none"}, "notes_on_the_results": {"notes": ["The remaining notes are on the crystal's structure and ground state.", "The crystal's relaxation moved far from the starting structure.", "The crystal lies 7 meV per atom above another structure of this formula, one from our own calculations in space group P4_2/m."]}, "run_times": {"this_property": ["Our DFT code, r²SCAN+rVV10 single point with Bader charges (16 atoms, 96 k-points): 25 s on 16 vCPUs (Intel Xeon)."]}}